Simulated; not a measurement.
{"formula": "Zr4PdN2", "space_group": "Cmcm", "property": "optical response and colour of a metal", "method": {"name": "r²SCAN", "program": "dft", "known_error": "In our tests on 21 metals, its reflectance near 633 nm missed the measured one by 4 percentage points in the median, but by 19 to 28 in copper, TiN and AuAl₂, and in an earlier test by 38 in VN."}, "notes": ["The spectrum is that of independent particles, without local fields or spin–orbit coupling. The free electrons' damping isn't calculated, but taken as 0.1 eV. The transitions between bands are smeared by 0.1 eV, and their lifetimes, which would smooth peaks and dips, are left out.", "A reflectance is a flat surface's at normal incidence, and the colour is that of its mirror reflection in daylight. They and ε are means over polarisations. The film is free-standing and has that mean ε, and the sunlight is AM1.5G. The sphere is far smaller than the wavelength, and a value for a range is a mean over photon energy.", "The lowest plasmon is taken as the first energy at which ε₁ rises through zero with an ε₂ under 2, or under 5 if that zero is sharp. The strongest peak of energy loss can lie far higher. Over 8 eV ε₁ often grazes zero, so the plasmon can be many eV wide, and another zero could have counted. Its energy hasn't been tested against measurement."], "structure": {"cell": {"a": 3.333, "b": 11.153, "c": 11.839}, "sites": [["Zr", "4a", 0, 0, 0], ["Zr", "4c", 0, 0.4244, 0.25], ["Zr", "8f", 0, 0.2626, 0.6064], ["Pd", "4c", 0, 0.1123, 0.25], ["N", "8f", 0, 0.3668, 0.0606]], "relaxed_in": "r²SCAN", "starting_structure": "a calculated one from the Alexandria database"}, "values": {"unscreened_plasma_energy_of_free_electrons_eV": 3.31, "least_unscreened_plasma_energy_over_polarisations_eV": 2.25, "polarisation_of_plasmon_and_onset": "along a", "lowest_plasmon_eV": 15.11, "interband_onset_eV": null, "reflectance_percent": {"450 nm": 45, "550 nm": 49, "633 nm": 52, "650 nm": 52}, "permittivity_at_633_nm": {"ε1": 0.23, "ε2": 17}, "interband_ε2": {"0.5 eV": 52, "0.75 eV": 40, "1 eV": 34, "1.25 eV": 27, "1.5 eV": 21, "2 eV": 16, "3 eV": 11, "5 eV": 8.9}, "colour_CIELAB": {"L*": 76, "a*": 0, "b*": 5, "C*": 5}, "sunlight_absorbed_by_an_opaque_piece_percent": 45, "daylight_through_a_10_nm_film_percent": 30, "width_of_hyperbolic_range_eV": 0.0, "absorption_of_a_small_sphere_in_water_um2_per_um3": {"400 to 700 nm": 18, "700 to 1350 nm": 5.3}, "mean_interband_ε2_from_800_to_2500_nm": 33}, "ground_state": {"method": "r²SCAN", "program": "dft", "energy_above_hull_meV_per_atom": 26, "magnetic_order": "none"}, "notes_on_the_results": {"notes": ["The free electrons' plasma energy is 3.31 eV (4.1 along a, 3.3 along b and 2.2 along c). The plasmon is given for light polarised along a, where the crystal conducts best. That polarisation's ε₁ first rises through zero at 3.43 eV, but with an ε₂ of 8.6 that is too damped to count as a plasmon. The lowest zero that is sharp, or has little loss, is the plasmon at 15.11 eV.", "For light polarised along a, the ε₂ of the transitions between bands is already over 1 at 0.3 eV, the lowest energy that is looked at, so no onset is given. A clear window, in which it stays under 1 just above the plasmon, is looked for only where the plasmon lies under 5 eV.", "At 633 nm, by axis, ε is −4.1 + 15i along a, −2.2 + 17i along b and 7.0 + 17i along c. Depending on the polarisation, it reflects 55% along a, 54% along b and 46% along c, a contrast of 9 points.", "The absorption of a small sphere of it in water has no strong, clear peak between 0.5 and 5 eV, but rises to 45 μm² per μm³ by 5 eV. The sphere's plasmon needs ε₁ near −3.5 and a small ε₂.", "From 0.50 eV to 3.43 eV, ε₁ is negative for one polarisation and positive for another, and that is the widest of several such stretches. But to count as hyperbolic it has to be larger in size than ε₂ in both, and no such range is 0.05 eV wide. Within that stretch it comes nearest at 0.66 eV, where ε is −38 + 61i along a, 5.0 + 49i along b and 13 + 22i along c."]}, "run_times": {"this_property": ["r²SCAN single point with independent-particle optics (14 atoms, 324 k-points, 196 bands, k·p interpolation between the k-points): 3.1 min on 4 vCPUs (AMD EPYC)."]}}